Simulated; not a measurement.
{"formula": "TaIrGa", "space_group": "P-62m", "property": "relaxed structure and formation energy", "method": {"name": "r²SCAN", "program": "dft", "known_error": "On alloys and other crystals with few anions or none in our tests, it missed measured formation enthalpies by 0.05 eV per atom and volumes by 1.5% on average. Its competing phases and elements may have used any of our builds. Put on one zero, their energies agreed within 0.13 meV per atom in nine of ten, but about one magnetic run in fifty ended in another state."}, "notes": ["A learned potential took the relaxation's first steps, and DFT finished it. No distortion of lower symmetry was looked for, except any that an order of spins or orbitals brings, so the crystal may be unstable against one.", "The values with spin–orbit coupling rest on a further run, with no atom moved. All the others leave it out.", "The hull is built from a list of measured and predicted phases of these elements, in the same method. Most of those were relaxed by a learned potential and then loosely by DFT, which in a few left the potential's cell as it was.", "In our tests the cohesive energies of 22 transition metals missed by 0.4 eV per atom on average, and a compound carries its elements' errors in proportion.", "The states at the Fermi level are averaged over about 0.1 eV.", "A label such as Ir1 counts that element's sites, in the structure's order.", "The formation energy is relative to bcc Ta, fcc Ir and α-Ga.", "Our list of phases has no other structure of this formula, so none was compared."], "values": {"formation_energy_eV_per_atom": -0.614, "energy_above_hull_meV_per_atom": 0, "cohesive_energy_eV_per_atom": 6.59, "band_gap_eV": 0.0, "states_at_fermi_level_per_eV_per_atom": 0.35, "unenhanced_sommerfeld_coefficient_mJ_per_K2_per_mol_of_atoms": 0.82, "density_g_per_cm3": 15.91, "volume_Å3_per_atom": 15.41, "magnetic_order": "none", "formation_energy_with_spin_orbit_eV_per_atom": -0.614, "band_gap_with_spin_orbit_eV": 0.0, "states_at_fermi_level_with_spin_orbit_per_eV_per_atom": 0.35, "dimensions_of_bonding": 3, "is_polar": false, "nearest_neighbours_Å": {"Ir–Ga": 2.62, "Ta–Ir": 2.72}, "neighbours": {"Ta": "5 Ir (1 at 2.72 and 4 at 2.77 Å), 6 Ga (4 at 2.89 and 2 at 2.91 Å) and 2 Ta at 2.91 Å", "Ir1": "6 Ga at 2.62 Å, 3 Ta at 2.72 Å and 2 Ir at 2.91 Å", "Ir2": "3 Ga at 2.63 Å, 6 Ta at 2.77 Å and 2 Ir at 2.91 Å", "Ga": "4 Ir (2 at 2.62 and 2 at 2.63 Å), 6 Ta (4 at 2.89 and 2 at 2.91 Å) and 2 Ga at 2.91 Å [anticuboctahedron]"}, "lowest_mixture_of_other_formulas": [{"formula": "Ir2TaGa", "space_group": "I4/mmm", "share_of_atoms": 0.613, "formation_energy_eV_per_atom": -0.657, "structure_is_from": "Alexandria"}, {"formula": "Ta3Ga2", "space_group": "P4/mbm", "share_of_atoms": 0.3, "formation_energy_eV_per_atom": -0.364, "structure_is_from": "the Materials Project"}, {"formula": "Ir4Ga9", "space_group": "I4_1/acd", "share_of_atoms": 0.087, "formation_energy_eV_per_atom": -0.486, "structure_is_by_analogy": true}], "energy_above_that_mixture_meV_per_atom": -59}, "structure": {"cell": {"a": 7.414, "c": 2.913}, "sites": [["Ta", "3f", 0.3671, 0, 0], ["Ir", "1a", 0, 0, 0], ["Ir", "2d", "1/3", "2/3", 0.5], ["Ga", "3g", 0.7062, 0, 0.5]], "relaxed_in": "r²SCAN", "before_relaxation": {"source": "a calculated one from the Open Quantum Materials Database", "space_group": "P-62m", "cell": {"a": 7.464, "c": 2.929}, "sites": [["Ta", "3f", 0.3663, 0, 0], ["Ir", "1a", 0, 0, 0], ["Ir", "2d", "1/3", "2/3", 0.5], ["Ga", "3g", 0.7048, 0, 0.5]]}}, "notes_on_the_results": {"notes": ["The relaxed crystal is itself among the listed phases, one from OQMD.", "No lower state came from starting with parallel or opposed spins."]}, "run_times": {"relaxation_and_ground_state": ["The learned potential PET-MAD, first guess at the structure, which DFT may not use (9 atoms): 17 s on 4 vCPUs (AMD EPYC).", "r²SCAN single point, 8 runs: from 11 s (9 atoms, 300 k-points, light settings) to 36 s (18 atoms, 150 k-points, spin-polarised, light settings) on 4 vCPUs (AMD EPYC), summing to 2.5 min.", "r²SCAN single point, 2 runs (18 atoms, 216 k-points, spin-polarised, light settings): 27 to 31 s each on 16 vCPUs (AMD EPYC).", "r²SCAN relaxation (9 atoms, 325 k-points, 5 steps): 25 s on 4 vCPUs (AMD EPYC).", "r²SCAN single point with band energies (9 atoms, 378 k-points, bands at 156 k-points): 33 s on 4 vCPUs (AMD EPYC).", "r²SCAN single point with density of states (9 atoms, 160 k-points, 1,280-point k-mesh for the density of states): 23 s on 4 vCPUs (AMD EPYC).", "r²SCAN+SOC single point with density of states (9 atoms, 160 k-points, 1,280-point k-mesh for the density of states): 25 s on 16 vCPUs (AMD EPYC).", "Together these used 39 vCPU-minutes."]}}